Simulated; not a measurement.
{"material": "amorphous Si₀.₆Y₀.₄O₁.₈ on monolayer MoSe₂", "family": "amorphous insulators on monolayer channels", "design": {"channel": "MoSe2", "host": "Si", "guest": "Y", "share": 0.4, "nitrogen": 0}, "what": "one periodic stack of amorphous Si₀.₆Y₀.₄O₁.₈ and monolayer MoSe₂, with two interfaces", "formula": "Mo12Y18H8O85Se24Si27", "method": "A stack is periodic, with one perfect trigonal prismatic sheet of 12 formula units between the two faces of a film of the insulator. The film was melted and quenched alone by the learned potential PET-MAD, with every mass set to 25 u, and four hydrogens on each face, which extra anions balance (two H₂O in an oxide). Restraints kept it within 21 Å, the anions apart, and each hydrogen on an anion near its face. That potential, with D3's dispersion, laid the sheet on the film and set the stack's height. Then r²SCAN+rVV10 relaxed its atoms for up to about eight steps at Γ, and r²SCAN at one other k-point lined up the sheet and the film's middle by the potentials at their atoms. The insulator's edges are medians over 6 cells of the glass alone, which PET-MAD quenched and r²SCAN relaxed. They are from PBE0 with 1/ε∞ of exact exchange, in one snapshot of PET-MAD's zero-point and 300 K vibrations. The sheet is cut from the 2H crystal, as r²SCAN+rVV10 relaxes that. Its edges are the free sheet's in HSE06, each moved as spin–orbit coupling moves r²SCAN's. The code is our DFT code, but for the crystal, the spin–orbit shifts and the glass's ε∞, which are VASP's.", "check_against_measurements": {"summary": "This method failed its check, against 20 barriers for holes by photoemission on MoS₂ and WS₂ of one or more layers. A change of insulator was 1.31 eV off (root mean square), where 0.5 was allowed and predicting no change gives 1.28. The values were 1.0 eV off, and the worst, one each of TiO₂ and ZnO, 2.5 eV. Three changes of channel on silica were 0.95 eV off, against 0.57. Six conduction edges by internal photoemission were from 0.4 eV too low to 1.4 eV too high. These figures are from before hydrogen was tethered to the anions in the melt. The channel's gap, which the barrier for electrons subtracts, is unchecked, as are the density, the permittivity and the bonds.", "properties": {}}, "caveats": ["The barriers rest on the dipoles of the film's faces, which the potential and the assumed amount of hydrogen set, and the standard errors leave that out. The potential feels no long-range field, and nothing keeps a film unpolarised. So a stack's barriers are for the film's middle, between faces whose own can differ by 2 eV. An insulator that is grown on a sheet may meet it quite differently, and its screening of the sheet's gap isn't included.", "A stack has a gap if r²SCAN gives it over 0.3 eV at its one k-point. The others are averaged in, and the mean is unsound if they are the majority.", "By our own rule, a cell is partly crystallised if its cations' strongest Bragg peak is over half a perfect crystal's. Glassy ones have 0.15 to 0.4 of it, and some lie between.", "The hybrid's gaps of these glasses can miss those of real films by about 2 eV either way. Silica's is 9.9 eV against a measured 8.9 (Afanas'ev and Stesmans, 2000).", "The quick quench leaves defects in some films, such as molecules of water, or silicon with under four anions."], "this_stack": {"electron_barrier_ev": 2.929, "hole_barrier_ev": 2.88, "r2scan_gap_at_one_k_point_ev": 1.999}, "mean_of_all_stacks": {"electron_barrier_ev": 2.46, "hole_barrier_ev": 3.351, "percent_with_a_gap": 100.0}, "partly_crystallised": false, "strongest_bragg_peak_of_the_cations": 0.218, "closest_pair_across_without_hydrogen": {"atoms": "Se–O", "angstrom": 3.0}, "hydrogens_on_no_anion": 0, "quench_ps": 14.1, "structure_from_learned_potential": {"lattice_angstrom": [[11.46, 0.0, 0.0], [-5.73, 9.924, 0.0], [0.0, 0.0, 27.135]], "sites_fractional": [["Mo", 0.1832, 0.6592, 0.0565], ["Se", 0.8506, 0.3267, 0.9971], ["Se", 0.8501, 0.3245, 0.1191], ["Mo", 0.3504, 0.9929, 0.0568], ["Se", 0.0156, 0.6592, 0.9965], ["Se", 0.0199, 0.6612, 0.1189], ["Mo", 0.1824, 0.1579, 0.0585], ["Se", 0.85, 0.8256, 0.997], ["Se", 0.8512, 0.8268, 0.1188], ["Mo", 0.3505, 0.4924, 0.058], ["Se", 0.0171, 0.1588, 0.997], ["Se", 0.0157, 0.1588, 0.1191], ["Mo", 0.518, 0.8257, 0.0561], ["Se", 0.1843, 0.4915, 0.9966], ["Se", 0.1833, 0.4936, 0.1184], ["Mo", 0.5178, 0.3259, 0.0587], ["Se", 0.183, 0.9931, 0.9967], ["Se", 0.1844, 0.9916, 0.1187], ["Mo", 0.6847, 0.6593, 0.0583], ["Se", 0.349, 0.324, 0.9986], ["Se", 0.3499, 0.326, 0.1193], ["Mo", 0.8503, 0.9928, 0.0577], ["Se", 0.518, 0.6567, 0.9963], ["Se", 0.5168, 0.6605, 0.1185], ["Mo", 0.6836, 0.1591, 0.0575], ["Se", 0.3506, 0.8267, 0.995], ["Se", 0.3511, 0.8246, 0.116], ["Mo", 0.8525, 0.4932, 0.0588], ["Se", 0.5177, 0.1613, 0.9965], ["Se", 0.5165, 0.1575, 0.1187], ["Mo", 0.0174, 0.8262, 0.0578], ["Se", 0.6869, 0.4931, 0.9989], ["Se", 0.6848, 0.4931, 0.1196], ["Mo", 0.0167, 0.3252, 0.0579], ["Se", 0.6851, 0.9938, 0.996], ["Se", 0.6822, 0.9915, 0.118], ["O", 0.7659, 0.1856, 0.6865], ["Si", 0.4274, 0.1507, 0.4474], ["O", 0.734, 0.8111, 0.694], ["O", 0.723, 0.846, 0.4855], ["Y", 0.6308, 0.2657, 0.8219], ["O", 0.7642, 0.7825, 0.6014], ["Si", 0.3655, 0.5752, 0.8078], ["Si", 0.7547, 0.1339, 0.6295], ["O", 0.6421, 0.1151, 0.332], ["O", 0.6839, 0.5648, 0.6614], ["Si", 0.9094, 0.5827, 0.5504], ["Si", 0.9987, 0.5384, 0.7033], ["Y", 0.1538, 0.5676, 0.3399], ["Y", 0.1009, 0.7094, 0.4507], ["O", 0.4796, 0.7089, 0.4441], ["O", 0.3688, 0.3938, 0.6819], ["O", 0.2724, 0.7245, 0.4019], ["Si", 0.2803, 0.6962, 0.6619], ["Y", 0.1381, 0.2979, 0.7082], ["O", 0.9055, 0.1604, 0.4098], ["Y", 0.7291, 0.1088, 0.4537], ["Y", 0.9973, 0.4367, 0.8059], ["O", 0.6506, 0.7013, 0.2962], ["O", 0.8038, 0.5015, 0.3284], ["O", 0.5941, 0.0608, 0.6184], ["Si", 0.195, 0.7842, 0.5719], ["O", 0.1573, 0.113, 0.7421], ["O", 0.3718, 0.4613, 0.5865], ["O", 0.4923, 0.4917, 0.5019], ["O", 0.7547, 0.9748, 0.3117], ["O", 0.6281, 0.0122, 0.7502], ["O", 0.2052, 0.4772, 0.8018], ["Y", 0.6205, 0.5005, 0.3355], ["Si", 0.7824, 0.1401, 0.7436], ["Si", 0.3388, 0.8796, 0.2742], ["O", 0.6848, 0.626, 0.8556], ["O", 0.7516, 0.3105, 0.3929], ["Y", 0.5192, 0.1159, 0.6929], ["O", 0.296, 0.1031, 0.4101], ["O", 0.9814, 0.949, 0.6566], ["O", 0.0376, 0.6787, 0.5853], ["Y", 0.4727, 0.0123, 0.55], ["O", 0.2231, 0.767, 0.5147], ["O", 0.4943, 0.8994, 0.279], ["O", 0.8104, 0.2489, 0.7867], ["Si", 0.5346, 0.4906, 0.8583], ["O", 0.8088, 0.0293, 0.621], ["Y", 0.9598, 0.1659, 0.3352], ["O", 0.9803, 0.9848, 0.5647], ["O", 0.1281, 0.1777, 0.2812], ["O", 0.3514, 0.0252, 0.7607], ["O", 0.0969, 0.8683, 0.7379], ["O", 0.9942, 0.5434, 0.3941], ["O", 0.7742, 0.5118, 0.5832], ["O", 0.0928, 0.0744, 0.367], ["O", 0.5139, 0.3813, 0.8171], ["Si", 0.7611, 0.7006, 0.8042], ["Si", 0.4184, 0.7362, 0.3958], ["Si", 0.6802, 0.702, 0.6504], ["Si", 0.3807, 0.5053, 0.6434], ["O", 0.2498, 0.9427, 0.5816], ["Y", 0.5394, 0.43, 0.7347], ["O", 0.7215, 0.5952, 0.7607], ["O", 0.0217, 0.418, 0.7218], ["O", 0.3817, 0.0809, 0.4985], ["O", 0.2975, 0.0659, 0.6755], ["O", 0.417, 0.5308, 0.8578], ["O", 0.6071, 0.5474, 0.4088], ["Si", 0.6103, 0.9622, 0.321], ["O", 0.1622, 0.7734, 0.8205], ["Si", 0.3201, 0.438, 0.3683], ["Si", 0.837, 0.2935, 0.5374], ["Si", 0.2308, 0.0255, 0.7304], ["O", 0.2411, 0.4537, 0.5044], ["O", 0.6821, 0.2046, 0.5176], ["O", 0.3867, 0.3921, 0.3261], ["Si", 0.498, 0.4449, 0.447], ["Si", 0.0491, 0.7547, 0.7828], ["Y", 0.2896, 0.1533, 0.3235], ["O", 0.3173, 0.8954, 0.2152], ["O", 0.1309, 0.6619, 0.6791], ["O", 0.5201, 0.6515, 0.6503], ["O", 0.8664, 0.493, 0.6706], ["O", 0.5585, 0.9319, 0.4966], ["Y", 0.3836, 0.9093, 0.8171], ["Si", 0.13, 0.0335, 0.4191], ["O", 0.3461, 0.3941, 0.4225], ["O", 0.4189, 0.7376, 0.8091], ["Y", 0.093, 0.2879, 0.4581], ["O", 0.4523, 0.5672, 0.7614], ["O", 0.0615, 0.8744, 0.4329], ["O", 0.6053, 0.3127, 0.6473], ["O", 0.3976, 0.8006, 0.6971], ["O", 0.5284, 0.1114, 0.4161], ["O", 0.8328, 0.4364, 0.8528], ["O", 0.2331, 0.7272, 0.29], ["Si", 0.6058, 0.2048, 0.367], ["O", 0.912, 0.2341, 0.5028], ["O", 0.5345, 0.4206, 0.9111], ["O", 0.5387, 0.8729, 0.3714], ["O", 0.1224, 0.2257, 0.6397], ["O", 0.9851, 0.6024, 0.7577], ["O", 0.2969, 0.7535, 0.6053], ["Y", 0.1747, 0.0849, 0.6159], ["Si", 0.8815, 0.9409, 0.6127], ["O", 0.586, 0.2698, 0.7456], ["O", 0.2667, 0.5446, 0.6592], ["Y", 0.9272, 0.9368, 0.7376], ["O", 0.3251, 0.9954, 0.3033], ["O", 0.9295, 0.7745, 0.8078], ["Si", 0.3848, 0.523, 0.5313], ["O", 0.9486, 0.3727, 0.3247], ["O", 0.476, 0.6891, 0.5368], ["O", 0.9203, 0.679, 0.5042], ["Si", 0.7308, 0.4587, 0.6398], ["O", 0.3769, 0.6021, 0.3592], ["O", 0.9186, 0.4564, 0.526], ["O", 0.0307, 0.3585, 0.8831], ["O", 0.9129, 0.1193, 0.7396], ["O", 0.5119, 0.3118, 0.4498], ["O", 0.1581, 0.3743, 0.3695], ["O", 0.7442, 0.8289, 0.7902], ["O", 0.8421, 0.2672, 0.5957], ["O", 0.0884, 0.0928, 0.4661], ["Y", 0.9185, 0.8736, 0.4967], ["Si", 0.8715, 0.4311, 0.3588], ["Y", 0.5588, 0.7892, 0.74], ["O", 0.5271, 0.2708, 0.3416], ["Si", 0.564, 0.7928, 0.4929], ["O", 0.51, 0.0794, 0.8565], ["H", 0.3836, 0.9797, 0.201], ["H", 0.7065, 0.8002, 0.3031], ["H", 0.5711, 0.6939, 0.2808], ["H", 0.1436, 0.215, 0.2485], ["H", 0.4636, 0.3287, 0.9146], ["H", 0.9808, 0.3529, 0.9126], ["H", 0.8353, 0.5096, 0.871], ["H", 0.1223, 0.3863, 0.8923]]}, "structure_after_r2scan": {"lattice_angstrom": [[11.46, 0.0, 0.0], [-5.73, 9.924, 0.0], [0.0, 0.0, 27.135]], "sites_fractional": [["Mo", 0.2045, 0.6222, 0.0587], ["Se", 0.8714, 0.289, 0.9981], ["Se", 0.8713, 0.2881, 0.1203], ["Mo", 0.3707, 0.9551, 0.0589], ["Se", 0.0373, 0.6217, 0.9975], ["Se", 0.039, 0.6231, 0.1204], ["Mo", 0.2025, 0.1205, 0.0593], ["Se", 0.8703, 0.7882, 0.9975], ["Se", 0.8709, 0.7886, 0.1201], ["Mo", 0.3717, 0.456, 0.0593], ["Se", 0.0373, 0.1217, 0.9977], ["Se", 0.0367, 0.1214, 0.1206], ["Mo", 0.538, 0.7886, 0.0586], ["Se", 0.2055, 0.4554, 0.9979], ["Se", 0.2047, 0.456, 0.1203], ["Mo", 0.5386, 0.2884, 0.0595], ["Se", 0.2039, 0.9551, 0.9976], ["Se", 0.2028, 0.9546, 0.1198], ["Mo", 0.7041, 0.6215, 0.059], ["Se", 0.3693, 0.2864, 0.9994], ["Se", 0.3706, 0.2881, 0.1205], ["Mo", 0.8706, 0.9553, 0.0589], ["Se", 0.538, 0.6221, 0.9977], ["Se", 0.5382, 0.6227, 0.1203], ["Mo", 0.704, 0.1214, 0.059], ["Se", 0.3711, 0.789, 0.9972], ["Se", 0.3717, 0.7878, 0.1195], ["Mo", 0.8721, 0.4559, 0.0595], ["Se", 0.5377, 0.1222, 0.9976], ["Se", 0.5375, 0.121, 0.1204], ["Mo", 0.0373, 0.7882, 0.0588], ["Se", 0.7061, 0.4551, 0.9983], ["Se", 0.7051, 0.4558, 0.1206], ["Mo", 0.0382, 0.2884, 0.0592], ["Se", 0.7044, 0.9555, 0.9974], ["Se", 0.7038, 0.9548, 0.1202], ["O", 0.7579, 0.1966, 0.6864], ["Si", 0.4207, 0.1554, 0.4478], ["O", 0.7281, 0.8245, 0.6928], ["O", 0.718, 0.8643, 0.4853], ["Y", 0.6296, 0.2806, 0.8227], ["O", 0.7596, 0.7965, 0.6002], ["Si", 0.3609, 0.5834, 0.8055], ["Si", 0.7464, 0.1463, 0.6293], ["O", 0.6359, 0.1202, 0.3326], ["O", 0.6801, 0.5798, 0.6608], ["Si", 0.9006, 0.5905, 0.5499], ["Si", 0.9944, 0.5531, 0.7022], ["Y", 0.1454, 0.5702, 0.3407], ["Y", 0.0932, 0.7175, 0.4508], ["O", 0.4749, 0.7153, 0.4441], ["O", 0.3641, 0.4089, 0.6826], ["O", 0.2637, 0.7266, 0.403], ["Si", 0.2773, 0.7122, 0.6614], ["Y", 0.1333, 0.3127, 0.7096], ["O", 0.8986, 0.1645, 0.41], ["Y", 0.7223, 0.111, 0.4548], ["Y", 0.9957, 0.4501, 0.8044], ["O", 0.6464, 0.7086, 0.2953], ["O", 0.7963, 0.5061, 0.3303], ["O", 0.5856, 0.0733, 0.6182], ["Si", 0.1832, 0.7938, 0.572], ["O", 0.1525, 0.1269, 0.7425], ["O", 0.3646, 0.4692, 0.5863], ["O", 0.4858, 0.4979, 0.5015], ["O", 0.7463, 0.978, 0.3127], ["O", 0.6231, 0.0244, 0.7513], ["O", 0.2025, 0.4812, 0.7957], ["Y", 0.6134, 0.5055, 0.3344], ["Si", 0.7768, 0.1526, 0.7436], ["Si", 0.3326, 0.8824, 0.2738], ["O", 0.6792, 0.6432, 0.8546], ["O", 0.7438, 0.3139, 0.3942], ["Y", 0.5127, 0.1295, 0.6934], ["O", 0.2895, 0.1084, 0.4103], ["O", 0.9758, 0.9632, 0.6557], ["O", 0.0284, 0.6821, 0.5857], ["Y", 0.4587, 0.0129, 0.5512], ["O", 0.2141, 0.7767, 0.515], ["O", 0.4892, 0.9061, 0.2785], ["O", 0.8076, 0.2626, 0.7865], ["Si", 0.5315, 0.5057, 0.8581], ["O", 0.7999, 0.0412, 0.6204], ["Y", 0.9518, 0.1696, 0.3355], ["O", 0.9742, 0.0019, 0.564], ["O", 0.1194, 0.1812, 0.281], ["O", 0.3461, 0.0397, 0.7597], ["O", 0.0911, 0.8815, 0.737], ["O", 0.987, 0.5466, 0.3958], ["O", 0.7644, 0.5205, 0.5822], ["O", 0.0868, 0.0812, 0.3673], ["O", 0.5132, 0.3965, 0.8172], ["Si", 0.7587, 0.7146, 0.8035], ["Si", 0.4104, 0.7399, 0.396], ["Si", 0.6746, 0.7156, 0.6491], ["Si", 0.3749, 0.5176, 0.6429], ["O", 0.2316, 0.951, 0.5809], ["Y", 0.5385, 0.4433, 0.7343], ["O", 0.7215, 0.6096, 0.7599], ["O", 0.0161, 0.4317, 0.7204], ["O", 0.374, 0.0864, 0.499], ["O", 0.2907, 0.0797, 0.6748], ["O", 0.408, 0.5384, 0.8567], ["O", 0.5978, 0.5503, 0.4078], ["Si", 0.6023, 0.9667, 0.3215], ["O", 0.161, 0.7873, 0.8186], ["Si", 0.3132, 0.4419, 0.3682], ["Si", 0.8296, 0.302, 0.5366], ["Si", 0.2249, 0.0391, 0.7298], ["O", 0.2363, 0.4635, 0.5037], ["O", 0.6753, 0.2094, 0.5169], ["O", 0.3788, 0.3952, 0.326], ["Si", 0.4903, 0.4489, 0.4468], ["Si", 0.0454, 0.7683, 0.7821], ["Y", 0.2814, 0.157, 0.3227], ["O", 0.3092, 0.8888, 0.2143], ["O", 0.1277, 0.6776, 0.6788], ["O", 0.5148, 0.6641, 0.648], ["O", 0.8626, 0.5081, 0.6692], ["O", 0.5443, 0.9367, 0.4964], ["Y", 0.3835, 0.9236, 0.8146], ["Si", 0.1243, 0.0414, 0.4196], ["O", 0.3381, 0.3972, 0.4225], ["O", 0.4095, 0.7444, 0.8075], ["Y", 0.0866, 0.2964, 0.4581], ["O", 0.4564, 0.5825, 0.761], ["O", 0.0532, 0.8821, 0.433], ["O", 0.5993, 0.3274, 0.6487], ["O", 0.3949, 0.8157, 0.6968], ["O", 0.52, 0.1147, 0.4163], ["O", 0.8361, 0.4521, 0.8522], ["O", 0.2285, 0.7316, 0.2917], ["Si", 0.5986, 0.2092, 0.3677], ["O", 0.9069, 0.2436, 0.5027], ["O", 0.5379, 0.4413, 0.9115], ["O", 0.528, 0.8775, 0.3714], ["O", 0.1163, 0.2403, 0.6408], ["O", 0.9802, 0.616, 0.7568], ["O", 0.2933, 0.773, 0.6051], ["Y", 0.1697, 0.1017, 0.6156], ["Si", 0.8754, 0.9554, 0.6121], ["O", 0.5823, 0.2815, 0.7465], ["O", 0.2631, 0.5609, 0.6575], ["Y", 0.9221, 0.9499, 0.7365], ["O", 0.3184, 0.0006, 0.3011], ["O", 0.9268, 0.7874, 0.8083], ["Si", 0.3795, 0.531, 0.531], ["O", 0.9409, 0.3775, 0.3262], ["O", 0.4723, 0.697, 0.5369], ["O", 0.9136, 0.6902, 0.5047], ["Si", 0.7252, 0.4725, 0.6395], ["O", 0.3694, 0.6056, 0.3599], ["O", 0.9088, 0.4647, 0.5247], ["O", 0.0498, 0.3869, 0.8801], ["O", 0.9068, 0.1313, 0.739], ["O", 0.5054, 0.3167, 0.4502], ["O", 0.1513, 0.3782, 0.3693], ["O", 0.742, 0.8428, 0.789], ["O", 0.8346, 0.2792, 0.5953], ["O", 0.0842, 0.1026, 0.4663], ["Y", 0.9123, 0.8848, 0.4975], ["Si", 0.864, 0.4354, 0.3606], ["Y", 0.5558, 0.8027, 0.7399], ["O", 0.5203, 0.2752, 0.3417], ["Si", 0.5566, 0.8017, 0.4929], ["O", 0.5063, 0.0929, 0.8547], ["H", 0.3706, 0.9739, 0.1993], ["H", 0.6999, 0.8072, 0.3034], ["H", 0.577, 0.7038, 0.2738], ["H", 0.1269, 0.2089, 0.2472], ["H", 0.4622, 0.3528, 0.9175], ["H", 0.0024, 0.3688, 0.9111], ["H", 0.839, 0.522, 0.8728], ["H", 0.1411, 0.4068, 0.886]]}, "definitions": "The barrier for holes is the channel's valence edge less the insulator's, and that for electrons is the insulator's conduction edge less the channel's. By our own rule, the glass's valence edge passes over one filled level for every 20 anions, which in oxides usually puts it 0.2 to 0.7 eV under the highest, and with nitrogen can put it further. Its conduction edge passes over up to as many empty levels that are spread over fewer than ten atoms.", "run_times": ["r²SCAN and HSE06 on the channel in our DFT code, 2 runs (3 to 12 atoms): 10 to 58 s each on 16 vCPUs (AMD EPYC).", "melt, quench and vibrations of the glass with PET-MAD, 6 runs (112 atoms): 1,840 to 2,457 s each on 4 vCPUs (AMD EPYC).", "r²SCAN relaxation of the glass in our DFT code, 6 runs (112 atoms): 93 to 392 s each on 16 vCPUs (AMD EPYC, Intel Xeon).", "levels of the glass in our DFT code, once with HSE06 and twice with dielectric-dependent PBE0, 6 runs (112 atoms): 180 to 493 s each on 16 vCPUs (AMD EPYC, Intel Xeon).", "melt and quench of the film with PET-MAD, 16 runs (138 atoms): 1,823 to 3,095 s each on 4 vCPUs (AMD EPYC).", "relaxation of the sheet on the film with PET-MAD and D3, 16 runs (174 atoms): 323 to 817 s each on 4 vCPUs (AMD EPYC, Intel Xeon).", "r²SCAN+rVV10 relaxation of the stack in our DFT code, 16 runs (174 atoms): 88 to 236 s each on 16 vCPUs (AMD EPYC, Intel Xeon)."]}